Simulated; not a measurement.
{"formula": "BaSr3Ca3", "space_group": "R-3", "property": "magnetic ground state among collinear orders", "method": {"name": "r²SCAN", "program": "dft", "known_error": "On metals with no moment on V to Ni or in an f shell in our tests, it told rightly whether a magnet has a net moment or is an antiferromagnet in 4 of 7, gave moments to 7 of 18 that have no magnetic order, and made weak magnets' moments several times too large. Its competing phases and elements may have used any of our builds. Put on one zero, their energies agreed within 0.13 meV per atom in nine of ten, but about one magnetic run in fifty ended in another state."}, "notes": ["The moments are spins alone, and a site's is that within a sphere whose radius is about 0.4 of its atom's shortest bond."], "caution": "Some of these results are doubtful; see the notes after them.", "structure": {"cell": {"a": 11.102, "c": 20.605}, "sites": [["Ba", "6c", 0, 0, 0.2447], ["Sr", "18f", 0.0401, 0.2398, 0.4171], ["Ca", "18f", 0.0476, 0.2331, 0.9197]], "relaxed_in": "r²SCAN", "starting_structure": "a calculated one from the Alexandria database"}, "values": {"magnetic_order": "antiferromagnetic", "kind_of_order_is_decided_in_this_method": true, "net_moment_μB_per_formula_unit": 0.0, "site_moments_μB": {"Ba": [0.01, -0.01], "Ca": [0.01, -0.01]}, "list_of_orders": [{"order": "the ground state's order (spins opposed in half of the Ca–Ca pairs at 4.07 Å)", "energy_meV_per_magnetic_atom": -41}, {"order": "parallel spins", "energy_meV_per_magnetic_atom": 0}]}, "ground_state": {"method": "r²SCAN", "program": "dft", "energy_above_hull_meV_per_atom": null}, "notes_on_the_results": {"notes": ["By their coarse meshes of k-points, the list's energies can be several meV off.", "Spins are opposed in all of the Ca–Ca pairs at 4.07 Å and in none at 4.10 Å. Each spin is spread over several atoms or lies between them. The spin density's absolute value adds up to 3.50 μB per formula unit, and the moments within atomic spheres, without their signs, to 0.04. The state that counts as parallel spins has a net moment of 0.68 μB per formula unit, though part of that state's own spin density is opposed, so that its absolute value adds up to 3.79. DFT often gives a metal weak moments that the real one lacks, so this one's may not be real.", "This is the lowest state found from 13 collinear starts. The list's distances and energies, per Ba or Ca atom, are from rougher runs with fewer k-points, on the structure relaxed from parallel spins. With the two compared states relaxed and with the full k-points, this state lies 42 meV per Ba or Ca atom below parallel spins. Most of the moment lies outside the spheres of the atoms that count as magnetic, so these energies aren't couplings between those atoms' spins. The list leaves out the starts that lost their opposed spins, or that were compared only on other k-points."]}}